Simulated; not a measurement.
{"formula": "RbOH·H2O", "space_group": "Cmc2_1", "property": "second-order optical susceptibility", "method": {"name": "r²SCAN perturbation theory to third order, for the electrons at low frequency with the ions held", "program": "The DFT code, with our own scripts for the figures over directions", "known_error": "In our tests on 17 crystals with gaps over 1.5 eV in r²SCAN, a main entry was typically 15% from the one measured with infrared light and at worst 3 times it, in NaNO₂, and small entries were far rougher."}, "notes": ["The response has local fields but no excitons, and keeps r²SCAN's own gap, which is about 5.1 eV on its k-mesh, though a mesh can miss the band edges.", "d is half of χ⁽²⁾, in Voigt's notation with x, y and z along a, b and c. Symmetry, and Kleinman's at low frequency, gives the entries that aren't listed, and all change sign in the inverted crystal.", "A powder's d is Kurtz and Perry's root mean square over orientations, which ignores phase matching. The largest d is a size, without its sign.", "Miller's ratio is the powder's d over the cube of the mean linear susceptibility.", "The groups that contain hydrogen are held in one orientation here. In a real crystal such groups often turn or are disordered, which can average their share of the effect away.", "The remaining notes are on the crystal's structure and ground state.", "The gap in r²SCAN is typically 20 to 30% too narrow, by our tests."], "values": {"powder_d_pm_per_V": 0.42, "largest_d_with_pump_and_harmonic_polarised_alike_pm_per_V": 0.56, "light_polarised_for_that_d": "at θ = 19° from z and φ = 90° from x", "d_pm_per_V": {"d33": 0.56, "d32": 0.3, "d31": 0.29}, "refractive_indices_for_light_polarised": {"along a": 1.554, "along b": 1.508, "along c": 1.498}, "miller_ratio_pm_per_V": 0.188}, "structure": {"cell": {"a": 4.225, "b": 10.909, "c": 5.973}, "sites": [["Rb", "4a", 0, 0.1526, 0], ["O", "4a", 0, 0.1592, 0.4905], ["O", "4a", 0, 0.4666, 0.1015], ["H", "4a", 0, 0.4892, 0.2582], ["H", "8b", 0.1914, 0.1088, 0.5355]], "relaxed_in": "r²SCAN", "starting_structure": "a calculated one from the Materials Project"}, "ground_state": {"method": "r²SCAN", "program": "dft", "energy_above_hull_meV_per_atom": 0, "magnetic_order": "none"}, "run_times": {"this_property": ["r²SCAN DFPT Raman tensors and χ⁽²⁾ with their ground state (12 atoms, 48 k-points, 144-point k-mesh for the density and further k-points of its own for the field's response): 21 s on 16 vCPUs (AMD EPYC)."]}}